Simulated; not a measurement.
{"material": "amorphous Si₄O₅N₂", "defect": "Al in place of Si", "method": "These results are calculated by density functional theory, in the hybrid HSE06 unless a key names another functional. The film is modelled by 6 periodic cells, with no surface, which were chosen from 32 for a low energy, a wide gap and few dangling bonds. First learned NEP potentials quenched them from the melt at about 4 K/ps and a chosen density, with springs against gas molecules, and the learned PET-MAD-S 1.6 annealed those. r²SCAN then aged each by keeping whichever of over 100 local disturbances lowered it, and r²SCAN+rVV10 relaxed it to zero stress. Plain r²SCAN then relaxed its atoms once more. Each site is a random Si atom of a cell. The film only relaxes about the defect, and isn't melted or annealed with it, so an impurity that was there during growth may be bonded otherwise. Our plane-wave PAW DFT code relaxed each charge at fixed volume and spin, first in r²SCAN (500 eV) from distorted starts and from the neighbouring charges' structures, and then in HSE06 (450 eV) from the best of those, at the k-point (¼, ¼, ¼), with Γ too for the band edges. Spin–orbit coupling and zero-point motion are left out. Charged cells have Kumagai and Oba's correction, and vertical levels that of Gake et al., both in our own code, with the film's dielectric constants from perturbation theory in r²SCAN, at Γ in one to three of its cells.", "known_error": "In our tests, mostly on vacancies, H and main-group guests in oxides and nitrides, a site's thermodynamic level in HSE06 moved by 0.05 eV in VASP at the same structures (root mean square), by 0.2 in a cell four times as large, and by 0.2 with 60% more starts, which moved a mean of six sites by 0.1. Most hardly moved, and a few by 1 eV or more. Those starts moved HSE06's vertical levels by 0.4 eV, and formation energies in both HSE06 and r²SCAN by 0.2, apart from two sites in Si₃N₄. Where we compared them, HSE06's gaps of such cells lay from about 1.5 eV under measured ones (SiO₂ and AlN) to about 1 over (Nb₂O₅), so whether a level near an edge is in a real film's gap isn't settled.", "check_against_measurements": "We found no measured level of an identified defect in an amorphous nitride. In HSE06, eleven vertical levels in amorphous oxides were 0.9 eV from measured absorption, photoemission and detrapping energies (root mean square), which misses our bar of 0.6, though an absorption also has the attraction that these leave out. The error in a change was 1.2 eV, against 2.1 for predicting none. HSE06's thermodynamic levels in two silicate glasses failed against redox potentials in melts: under 80% of pairs were in order, and changes were worse than predicting none. A melt compensates each charge and these cells don't, and the errors follow the defect's charge, by about 1 eV for each unit.", "warnings": ["Some of these results are doubtful; see the notes after them."], "definitions": "A level is the Fermi level at which two relaxed charges are equal in energy, whatever barrier lies between them. A vertical level keeps the atoms of its first charge, and has no attraction between electron and hole. Each method's edges are its own highest filled and lowest empty levels of the same cell with nothing added. They can be tail states, and they and the film's own traps can lie on the miscoordinated atoms that a fast quench leaves. U is the level at which a charge gains an electron less that at which it loses one. It is given only at sites where every carrier is on or beside the defect, and the spin on the Al changes in both steps with no bond between anions made or broken, so its mean needn't be the difference of the mean levels. A carrier counts as spread if under about half of it lies in a sphere of 15 atoms' volume. So small a cell can't hold a shallow, hydrogen-like state. A state with no unpaired electron is spin-restricted. Each method has its own state of each charge, which is the lowest that it found, except that one with a spread carrier has to be 0.7 eV lower to count, and one with a carrier trapped elsewhere 0.5 eV. Charges that weren't tried can be lower, as the film itself can trap further carriers. A bond is any contact within 0.45 Å of the covalent radii's sum that no third atom bridges at over 80°. Formation energies have the Fermi level at the method's own valence edge, and exchange atoms with fcc Al and Si. They leave out what the glass itself gained, where undoing the defect shows a gain. If the Al held all the change, its formal valence would be the charge plus 4. An atom's spin or share is that in its Voronoi cell.", "charges_tried": ["0", "−1"], "site": "3 of 6", "place_angstrom": [9.41, 3.85, 3.0], "bonds_of_the_Si_that_was_there_in_r2scan": "O at 1.62, O at 1.64, O at 1.64, N at 1.72 Å", "the_host_cells_atoms_by_number_of_bonds_in_r2scan": {"N": {"2": 1, "3": 19}, "O": {"2": 49, "3": 1}, "Si": {"4": 40}}, "structure_before_relaxing_made_from_the_r2scan_host": {"lattice_angstrom": [[11.6, 0.267, -0.137], [0.267, 11.379, 0.111], [-0.137, 0.111, 11.269]], "positions_angstrom": {"N1": [10.66, 8.31, 9.76], "N2": [6.32, 10.65, 8.86], "N3": [9.03, 11.58, 1.66], "N4": [0.38, 2.73, 5.43], "N5": [5.75, 4.04, 0.46], "N6": [9.39, 2.13, 3.01], "N7": [0.46, 5.58, 5.05], "N8": [8.71, 9.1, 3.46], "N9": [8.63, 5.84, 7.69], "N10": [0.14, 0.65, 1.58], "N11": [6.67, 2.21, 2.33], "N12": [10.75, 4.31, 6.97], "N13": [6.75, 9.85, 6.01], "N14": [4.08, 11.04, 10.7], "N15": [3.14, 1.03, 8.37], "N16": [11.04, 7.17, 7.24], "N17": [11.23, 8.55, 4.75], "N18": [7.51, 11.49, 4.0], "N19": [1.23, 5.93, 2.29], "N20": [3.11, 2.29, 5.88], "O21": [8.53, 3.52, 9.01], "O22": [10.58, 6.41, 0.52], "O23": [11.06, 1.41, 7.45], "O24": [10.73, 4.4, 2.2], "O25": [3.9, 9.74, 8.29], "O26": [10.17, 6.84, 2.97], "O27": [8.75, 8.47, 7.62], "O28": [2.94, 11.08, 1.73], "O29": [3.9, 3.63, 8.17], "O30": [2.16, 3.85, 3.79], "O31": [10.66, 10.77, 3.22], "O32": [3.96, 5.94, 7.03], "O33": [4.07, 2.56, 1.99], "O34": [8.33, 3.08, 0.31], "O35": [1.47, 10.13, 3.6], "O36": [3.3, 7.2, 0.8], "O37": [1.34, 1.04, 10.48], "O38": [1.55, 10.59, 7.69], "O39": [4.62, 1.1, 4.02], "O40": [4.81, 9.13, 1.45], "O41": [5.85, 6.69, 0.59], "O42": [3.05, 4.59, 0.67], "O43": [1.83, 1.27, 3.64], "O44": [1.87, 7.54, 6.35], "O45": [5.56, 0.97, 6.52], "O46": [10.76, 10.06, 7.71], "O47": [6.25, 8.66, 4.02], "O48": [3.63, 11.07, 6.06], "O49": [3.56, 2.44, 10.71], "O50": [9.65, 4.41, 4.5], "O51": [1.16, 6.38, 10.83], "O52": [8.02, 4.45, 2.36], "O53": [11.61, 11.2, 5.51], "O54": [8.81, 10.16, 10.03], "O55": [7.75, 1.23, 9.98], "O56": [11.31, 10.87, 10.62], "O57": [6.25, 4.62, 7.84], "O58": [5.22, 0.18, 1.65], "O59": [1.4, 2.96, 7.97], "O60": [4.95, 8.57, 10.26], "O61": [7.26, 5.57, 10.06], "O62": [10.77, 5.58, 9.39], "O63": [6.6, 7.23, 6.44], "O64": [3.04, 6.22, 4.48], "O65": [4.67, 5.67, 9.63], "O66": [4.3, 8.2, 5.75], "O67": [10.1, 9.19, 1.02], "O68": [8.22, 11.56, 7.68], "O69": [10.29, 2.01, 10.48], "O70": [8.93, 7.15, 5.3], "Si71": [2.94, 1.07, 10.08], "Si72": [4.12, 3.39, 0.61], "Si73": [5.16, 1.51, 2.57], "Si74": [10.22, 0.91, 2.2], "Si75": [3.32, 6.95, 5.93], "Si76": [3.11, 10.95, 7.59], "Si77": [11.1, 5.98, 1.97], "Si78": [7.33, 9.91, 4.32], "Si79": [1.48, 0.11, 2.59], "Si80": [4.7, 5.01, 8.13], "Si81": [7.89, 1.13, 2.8], "Si82": [7.65, 4.85, 8.64], "Si83": [8.73, 2.47, 10.25], "Si84": [4.25, 1.02, 5.56], "Si85": [11.66, 11.25, 7.12], "Si86": [5.82, 5.58, 10.8], "Si87": [10.34, 5.67, 7.84], "Si88": [4.74, 7.85, 0.46], "Si89": [5.88, 8.44, 5.6], "Si90": [10.32, 8.54, 8.07], "Si91": [9.41, 10.02, 2.23], "Si92": [8.19, 7.19, 6.76], "Si93": [10.2, 9.68, 10.7], "Si94": [9.71, 7.88, 4.1], "Si95": [1.88, 2.52, 4.67], "Si96": [2.24, 5.98, 0.85], "Si97": [0.07, 2.6, 7.14], "Si98": [2.92, 2.53, 7.57], "Si99": [11.06, 4.46, 5.28], "Si100": [11.49, 0.99, 10.96], "Si101": [11.18, 6.78, 10.39], "Si102": [7.14, 3.5, 1.34], "Si103": [1.76, 5.41, 3.88], "Si104": [6.72, 11.09, 7.17], "Si105": [0.36, 7.08, 5.94], "Si106": [4.88, 10.02, 9.55], "Si107": [7.88, 11.23, 9.26], "Si108": [11.73, 10.12, 4.33], "Si109": [4.36, 10.63, 1.11], "Al110": [9.41, 3.85, 3.0]}}, "gap_in_hse06_ev": 5.06, "gap_in_r2scan_ev": 4.09, "levels": [{"charges": "0/−1", "above_valence_edge_in_hse06_ev": 1.02, "below_conduction_edge_in_hse06_ev": 4.04, "above_valence_edge_in_r2scan_ev": 0.42, "notes_on_hse06": ["Here a carrier lies mainly on the film's atoms beyond the defect's first neighbours at charge 0, in a trap that the film has anyway or that the defect made."]}], "states_in_hse06": [{"charge": "0", "unpaired_electrons": 1, "carriers": "some trapped elsewhere in the film", "lowest_of_the_charges_tried_at_fermi_levels": "below 1.02 eV", "formation_energy_in_r2scan_ev": 1.04, "bonds_of_the_added_Al": "O at 1.72, O at 1.75, O at 1.76, N at 1.87 Å", "atoms_with_most_spin": [{"atom": "N18", "spin": 0.8, "from_the_added_atom_angstrom": 4.5, "bonds": "Si at 1.67, Si at 1.70 Å"}], "unpaired_electrons_tried_in_either_method": [1], "starts": {"HSE06": 3, "r²SCAN": 9}, "largest_force_ev_per_angstrom": 0.012, "relaxed_positions_of_atoms_that_moved_over_0.15_angstrom": {"N18": [7.54, 11.35, 3.85], "O38": [1.56, 10.6, 7.5], "O47": [6.25, 8.51, 4.07], "O52": [7.87, 4.55, 2.29], "O53": [11.43, 11.22, 5.49], "Si78": [7.32, 9.76, 4.3]}}, {"charge": "−1", "unpaired_electrons": 0, "lowest_of_the_charges_tried_at_fermi_levels": "above 1.02 eV", "formation_energy_in_r2scan_ev": 1.46, "correction_included_in_hse06_ev": 0.36, "bonds_of_the_added_Al": "O at 1.73, O at 1.76, O at 1.76, N at 1.86 Å", "unpaired_electrons_tried_in_either_method": [0], "starts": {"HSE06": 1, "r²SCAN": 7}, "largest_force_ev_per_angstrom": 0.015, "relaxed_positions_of_atoms_that_moved_over_0.15_angstrom": {"O52": [7.88, 4.55, 2.29]}}], "notes_on_the_results": {"warnings": ["HSE06 often shares a hole between two O in silica, as at five of our six sites of Al there, where spin resonance finds it on one."]}}